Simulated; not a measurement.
{"material": "amorphous Ge₂₉As₂₂Se₂₇S₂₂", "nominal_atomic_percent": {"As": 22.0, "Ge": 29.0, "S": 22.0, "Se": 27.0}, "how_its_cells_were_made": "A learned potential (a NEP) cooled 6 melts of about 100 atoms (starting temperature 1200 K) at 0.7 K/ps, under 0.3 GPa, and another, PET-MAD, annealed them. VASP, in r²SCAN+rVV10 without spin, then relaxed each glass's atoms and volume at 0 K. The melts were cooled under a load, which was chosen to bring six trial glasses near their measured densities. So fast a quench leaves more disorder than a real glass has, and the composition may really crystallise or unmix.", "cell": "Number 3 of 6. One cell's values scatter about the glass's.", "atoms_in_the_cell": {"As": 22, "Ge": 29, "S": 22, "Se": 27}, "structure": {"method": "A learned potential's quench, last relaxed in r²SCAN+rVV10 by our DFT code.", "cubic_cell_side_angstrom": 13.979, "positions_angstrom": {"As": [[6.6, 9.33, 5.33], [6.74, 2.37, 10.86], [4.42, 3.84, 13.36], [4.25, 1.11, 4.06], [13.51, 1.22, 12.19], [10.09, 9.48, 11.22], [2.01, 10.77, 11.49], [6.34, 4.47, 12.01], [13.64, 4.37, 4.89], [2.82, 3.1, 11.59], [1.28, 2.44, 13.39], [6.63, 3.17, 5.61], [5.65, 5.39, 4.86], [6.92, 10.68, 12.62], [9.48, 0.11, 5.28], [13.89, 11.0, 12.73], [6.36, 2.22, 3.32], [10.0, 2.53, 5.14], [11.32, 13.0, 4.04], [4.45, 2.22, 6.29], [12.59, 9.85, 10.76], [1.48, 5.17, 11.14]], "Ge": [[5.17, 1.59, 0.4], [1.89, 11.87, 6.41], [7.35, 10.42, 8.62], [7.74, 10.87, 2.17], [0.22, 6.7, 2.54], [0.74, 10.08, 4.2], [5.59, 7.38, 8.17], [9.3, 13.41, 9.35], [7.89, 0.33, 3.42], [10.37, 2.42, 7.61], [8.58, 6.72, 13.28], [3.8, 13.47, 8.16], [3.49, 9.88, 13.28], [2.87, 0.6, 13.73], [9.2, 2.62, 11.0], [9.72, 9.83, 8.77], [2.25, 5.51, 8.85], [6.66, 8.4, 13.48], [13.45, 3.7, 8.29], [8.82, 8.0, 2.65], [8.03, 4.3, 13.93], [1.55, 7.95, 10.79], [2.53, 13.33, 11.54], [12.31, 2.32, 4.28], [8.36, 7.76, 6.19], [13.68, 13.3, 13.75], [3.26, 4.46, 2.98], [11.05, 0.31, 1.99], [0.33, 9.67, 0.84]], "S": [[12.44, 5.61, 3.42], [4.55, 7.93, 12.85], [5.5, 0.29, 6.97], [8.93, 0.7, 1.47], [13.2, 7.81, 11.15], [2.49, 9.44, 1.25], [12.15, 2.25, 2.01], [3.39, 5.0, 5.14], [10.0, 7.66, 0.86], [6.92, 11.16, 6.57], [7.6, 6.45, 7.8], [1.62, 3.66, 7.72], [8.6, 1.1, 8.08], [13.37, 7.66, 0.69], [4.27, 13.97, 10.26], [5.89, 9.04, 9.68], [9.93, 3.53, 12.87], [2.77, 2.29, 2.81], [11.62, 12.8, 0.41], [12.43, 5.0, 6.73], [13.3, 10.65, 2.59], [9.79, 7.27, 11.38]], "Se": [[12.53, 1.52, 8.1], [13.8, 10.72, 6.3], [6.76, 0.83, 12.7], [7.2, 12.42, 9.86], [10.5, 8.47, 6.96], [10.8, 11.91, 8.29], [1.81, 0.19, 7.01], [5.01, 11.62, 13.77], [4.63, 5.33, 8.9], [2.71, 11.4, 4.23], [1.42, 7.82, 4.25], [9.47, 10.07, 3.63], [10.05, 4.11, 9.24], [8.66, 11.38, 0.07], [13.25, 4.46, 10.54], [6.36, 12.42, 3.24], [10.28, 0.46, 11.21], [0.56, 0.06, 10.36], [1.76, 5.35, 1.4], [6.52, 8.73, 1.97], [4.63, 8.31, 6.23], [13.23, 0.18, 4.79], [5.43, 5.23, 2.43], [1.54, 13.21, 1.25], [3.4, 11.13, 8.07], [1.51, 7.65, 8.28], [8.82, 6.31, 4.3]]}}, "density": {"method": "The volume that VASP's r²SCAN+rVV10 gave after the learned potential's quench.", "known_error": "It was about 4% under the measured density in 32 chalcogenide glasses and films.", "g_per_cm3": 4.01}, "thermal_conductivity": {"method": "Calculated by the harmonic theory of Allen and Feldman, in r²SCAN+rVV10 without spin, by our plane-wave PAW DFT code. That relaxed the cell's atoms again at its volume, to 0.003 eV/Å, and found its force constants by perturbation theory, at 300 eV and Γ. They were interpolated to 4×4×4 wavevectors, with the long-ranged forces of the Born charges. A mode's diffusivity sums its couplings to the others by the heat flux, and we gave that sum's delta function a Gaussian's standard deviation of 0.51 meV, which is four spacings of the lower half of the modes. The modes have Bose–Einstein statistics, and the structure is frozen at every temperature. Anharmonicity, the long free paths of sound waves, any electrons' heat and a film's interfaces are left out.", "known_error": "It usually reads low, and it failed its check on changes. For about 35 chalcogenide glasses and films at room temperature, it gave a median of about 0.75 of the measured value, and 0.6 to 1.15 for eight in ten. Most bulk selenides read about 0.7, as did Ge₂Sb₂Te₅, the best-measured film, while one laboratory's films and two Te-rich glasses mostly read high. It followed the changes among bulk Ge–Ga–Se glasses, but among like tellurides it did worse than assuming none. Other temperatures are unchecked, and many such glasses soften or crystallise below 600 K.", "at_300_k_w_per_m_k": 0.161, "along_x_y_and_z_at_300_k_w_per_m_k": [0.15, 0.171, 0.163], "by_temperature_w_per_m_k": {"100 K": 0.141, "150 K": 0.152, "200 K": 0.157, "250 K": 0.16, "300 K": 0.161, "400 K": 0.163, "500 K": 0.164, "600 K": 0.164}}, "dielectric_response": {"method": "Perturbation theory in r²SCAN+rVV10 by our DFT code, on one shifted k-point, with the ions' part from the harmonic modes at Γ. One soft mode can dominate that part in a cell.", "known_error": "These weren't checked against measurements, and defect levels in a quenched cell's gap can inflate them. In 99 chalcogenide cells the electronic constant was a median 6% above that of a method in VASP, and the static one 9%. In this cell, the program warned that the k-points may be too few for this response.", "electronic_dielectric_constant": 7.85, "static_dielectric_constant": 10.8, "mean_born_charges_e": {"As": 0.24, "Ge": 2.16, "S": -1.56, "Se": -1.25}}, "run_times": ["r²SCAN+rVV10 relaxation, perturbation theory with a field and Allen–Feldman sums in our DFT code (100 atoms): 793 s on 16 vCPUs (AMD EPYC)."]}